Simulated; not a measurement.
{"formula": "HfNF", "space_group": "R-3m", "property": "band gap", "method": {"name": "HSE06, without phonons or spin–orbit coupling, but for the values that name the coupling", "program": "dft", "known_error": "In our tests on 150 semiconductors to which it gave 1 to 4 eV, HSE06 missed the measured gap by 0.3 eV on average, and was up to about 1 eV too narrow in ionic ones."}, "notes": ["HSE06's band edges were sought on its k-mesh, at points where the ground state's bands lie at or near their edges, and where its own levels pointed to a narrower gap. So a place that symmetry doesn't fix is usually taken from those bands, and is only rough.", "The change that spin–orbit coupling makes to the gap is from HSE06 made self-consistent with it.", "Coordinates of k are in the reciprocal axes of the conventional cell."], "values": {"band_gap_eV": 3.64, "gap_type": "direct", "valence_top_at": "near k = (0.33, 0.33, 0)", "conduction_bottom_at": "near k = (0.33, 0.33, 0)", "least_direct_gap_eV": 3.64, "band_gap_with_spin_orbit_eV": 3.63, "least_direct_gap_with_spin_orbit_eV": 3.63}, "structure": {"cell": {"a": 3.622, "c": 18.231}, "sites": [["Hf", "6c", 0, 0, 0.2362], ["N", "6c", 0, 0, 0.1193], ["F", "6c", 0, 0, 0.3662]], "relaxed_in": "r²SCAN", "starting_structure": "a calculated one from the Alexandria database"}, "ground_state": {"method": "r²SCAN", "program": "dft", "energy_above_hull_meV_per_atom": 51, "band_gap_eV": 2.85, "band_gap_with_spin_orbit_eV": 2.84, "magnetic_order": "none"}, "notes_on_the_results": {"notes": ["The valence bands are as high at a point near k = (0.34, 0.32, 0.41), to within 0.01 eV.", "The remaining notes are on the crystal's structure and ground state.", "The crystal lies 51 meV per atom above another structure of this formula, one built by analogy with a form of ZrNF, in space group P2_1/c."]}, "run_times": {"this_property": ["HSE06 single point with band energies, 2 runs (6 atoms, bands at 2 k-points): 8 s (50 k-points) and 16 s (196 k-points) on 16 vCPUs (AMD EPYC).", "HSE06+SOC single point with band energies (6 atoms, 50 k-points, bands at 2 k-points): 40 s on 16 vCPUs (AMD EPYC).", "Together these used 17 vCPU-minutes."]}}